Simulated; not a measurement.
{"formula": "AgP2O6", "space_group": "Cmcm", "property": "a calculation that gave no result", "of": {"calculation": "magnetocrystalline anisotropy", "settings": {"functional": "r2SCAN", "self-consistent": false}}, "method": {"name": "magnetocrystalline anisotropy, for the crystal as relaxed in r²SCAN", "program": "dft"}, "notes": ["The remaining notes are on the crystal's structure and ground state.", "r²SCAN can choose the wrong magnetic order, or give one to a crystal that really has none."], "caution": "The crystal's structure or ground state is in some doubt; see the notes after the results.", "structure": {"cell": {"a": 10.102, "b": 9.009, "c": 4.985}, "sites": [["Ag", "4c", 0, 0.115, 0.25], ["P", "8g", 0.2176, 0.4134, 0.25], ["O", "8e", 0.3452, 0, 0], ["O", "8g", 0.1346, 0.9259, 0.25], ["O", "8g", 0.1655, 0.2589, 0.25]], "relaxed_in": "r²SCAN", "starting_structure": "a calculated one from the Open Quantum Materials Database"}, "ground_state": {"method": "r²SCAN", "program": "dft", "energy_above_hull_meV_per_atom": 0, "magnetic_order": "antiferromagnetic"}, "notes_on_the_results": {"notes": ["The anisotropy is not settled, since second variation couldn't be solved, and self-consistent runs alone aren't made for an order of so low a symmetry. The finest k-mesh has 45 points, with a smearing of 0.05 eV.", "The remaining notes are on the crystal's structure and ground state.", "The crystal's relaxation began in space group C2/c with 18 atoms in the primitive cell, and ended within 0.03 Å of the higher symmetry of space group Cmcm.", "Without a U, the gap in r²SCAN of a compound with moments on an open d shell can be several times too narrow."]}, "run_times": {"this_calculation": ["r²SCAN single point with force-theorem magnetic anisotropy, stopped by an error (36 atoms, 45 k-points, spin-polarised): 91 s on 16 vCPUs (AMD EPYC).", "r²SCAN single point (36 atoms, 45 k-points, spin-polarised): 46 s on 16 vCPUs (AMD EPYC).", "pymatgen, Ewald sums of magnetic dipoles: 1 s on 4 vCPUs (AMD EPYC).", "Together these used 37 vCPU-minutes."]}}